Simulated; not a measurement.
{"material": "amorphous Si₈₉Sr₁₁ oxynitride with 63% N", "family": "silicate glasses and oxynitrides", "design": {"base": "Si", "second": "Sr", "second_percent": 11, "third": null, "third_percent": 0, "fourth": null, "fourth_percent": 0, "nitrogen": 63}, "nominal_atomic_percent": {"N": 37.15, "O": 21.82, "Si": 36.52, "Sr": 4.51}, "method": "One cell of this glass, which learned potentials quenched from the melt and DFT then relaxed. One cell's values scatter about the glass's. Springs kept the hot anions from pairing. So fast a quench leaves more disorder than a real glass has, and the composition may really crystallise or unmix. VASP then calculated the cells in r²SCAN+rVV10 at one k-point, without spin. A cell counts as relaxed if no force is over 0.15 eV/Å. A learned potential proposes how the ions follow a strain or a field, and directions in which it slides are pinned. That can leave one cell's modulus a fifth too high. The moduli are Voigt's averages, an upper bound. Neighbours are counted within 1.32 times the cation's usual distance to its three nearest anions, and their means are over the cations. The mean bond length averages each kind of bond's median. The formation energy is from the elements' crystals and molecules, whose runs had their own cutoff and k-meshes, with no correction. The electrons' responses are plain r²SCAN's. The spectrum is of independent electrons on a finer mesh, with the empty bands raised by HSE06's shift. Tauc's line is fitted where α is 30,000 to 200,000 per cm, and no gap is given where it ends well below the cells' lowest transitions. The index is at 633 nm, from ε∞ in a finite field, with that spectrum's dispersion.", "check_against_measurements": {"summary": "Against measurements on dense films and bulk glasses of oxides and oxynitrides, this method's mean error, and its root-mean-square error in a change, were: density 1% low and 5% (45 cases); Young's modulus 18% low and 21% (29 cases); index 1% high and 3% (34 cases); dielectric constant κ 3% low and 37% (76 cases); Tauc gap 13% low and 23% (31 cases, and 1 with no value). Over amorphous materials of all sorts, they were 1% high and 2% for 50 bond lengths, and 1% high and 13% for 53 coordination numbers. No formation energy or thermal conductivity was compared.", "properties": {"density": {"bar": "met", "least_change_taken_as_resolved": "12%"}, "Young's modulus": {"bar": "missed, with an error in a change of 21% (23% among films), against a bar of 11% and 64% for predicting no change", "least_change_taken_as_resolved": "26%"}, "refractive index": {"bar": "missed, with an error in a change of 4.1% among films, against a bar of 3.5% and 19% for predicting no change", "least_change_taken_as_resolved": "7%"}, "dielectric constant κ": {"bar": "missed, with an error in a change of 37% (45% among films), against a bar of 15% and 90% for predicting no change", "least_change_taken_as_resolved": "45%"}, "Tauc gap": {"bar": "missed, with an error in a change of 23%, against a bar of 9% and 39% for predicting no change", "least_change_taken_as_resolved": "26%"}, "mean bond length": {"bar": "missed, with an error in a change of 2.7% among films, against a bar of 2% and 22% for predicting no change", "least_change_taken_as_resolved": "4%"}, "mean coordination number": {"bar": "missed, with an error in a change of 13% (15% among films), against a bar of 10% and 69% for predicting no change", "least_change_taken_as_resolved": "17%"}}}, "atoms_in_the_cell": {"N": 36, "O": 22, "Si": 36, "Sr": 4}, "density_g_per_cm3": 2.991, "youngs_modulus_gpa": 147.385, "mean_coordination": 4.3, "mean_bond_length_angstrom": 1.88, "formation_energy_ev_per_atom": -1.755, "static_dielectric_constant": 8.132, "refractive_index": 1.832, "tauc_gap_ev": 4.806, "bulk_modulus_gpa": 96.253, "shear_modulus_gpa": 59.201, "electronic_dielectric_constant": 3.277, "hse06_gap_between_levels_at_gamma_ev": 3.967, "failures": [], "structure_from_the_learned_potential": {"cubic_cell_side_angstrom": 10.725, "positions_angstrom": {"N": [[8.969, 8.134, 5.969], [8.107, 0.992, 9.082], [10.663, 3.558, 1.288], [5.872, 9.951, 9.829], [4.874, 7.388, 0.591], [0.081, 7.885, 1.74], [3.74, 9.57, 7.283], [2.106, 5.618, 7.922], [7.429, 9.718, 4.049], [0.558, 1.363, 5.533], [5.519, 3.235, 2.321], [6.194, 5.835, 2.003], [5.379, 7.562, 3.827], [2.084, 10.256, 2.845], [1.633, 3.998, 10.095], [7.78, 6.421, 7.865], [4.133, 5.083, 3.883], [1.56, 1.1, 0.565], [10.532, 9.412, 4.55], [9.866, 5.61, 9.969], [6.695, 5.618, 9.952], [1.748, 5.971, 0.853], [1.093, 8.211, 7.191], [3.53, 7.135, 5.961], [0.592, 1.647, 3.124], [2.182, 10.001, 5.296], [4.566, 9.943, 4.53], [2.648, 3.346, 1.807], [2.727, 7.619, 3.34], [0.589, 6.463, 5.608], [6.122, 9.137, 1.746], [1.705, 3.911, 4.902], [5.998, 2.384, 7.999], [6.209, 8.4, 6.305], [10.014, 3.944, 4.228], [3.375, 9.633, 0.271]], "O": [[8.569, 7.789, 0.785], [8.212, 3.002, 2.3], [8.905, 10.078, 1.78], [3.242, 1.32, 6.534], [9.061, 5.433, 2.055], [10.412, 9.525, 10.254], [1.382, 0.163, 7.79], [1.268, 2.813, 7.751], [7.995, 9.129, 8.278], [5.032, 7.32, 8.38], [8.743, 7.536, 3.446], [6.813, 4.59, 4.399], [5.605, 4.987, 7.466], [4.269, 4.798, 0.151], [0.743, 5.824, 3.132], [6.841, 0.915, 2.022], [4.041, 1.038, 1.638], [3.626, 3.388, 8.567], [4.206, 3.58, 6.092], [8.252, 3.775, 8.786], [6.776, 2.674, 10.724], [3.654, 2.318, 3.985]], "Si": [[1.942, 6.663, 6.704], [9.743, 8.99, 0.844], [5.994, 8.942, 4.655], [9.288, 6.998, 2.028], [7.329, 10.159, 2.33], [6.158, 6.133, 8.431], [2.129, 4.086, 8.496], [1.178, 2.348, 1.629], [2.679, 0.061, 1.288], [5.737, 7.504, 2.135], [0.563, 5.142, 4.548], [7.763, 7.996, 7.133], [9.484, 3.944, 2.503], [8.357, 5.387, 9.346], [3.408, 3.76, 4.73], [2.983, 9.264, 3.841], [5.775, 4.703, 3.228], [0.322, 4.848, 0.118], [4.003, 2.469, 2.387], [2.007, 9.575, 6.999], [1.454, 6.973, 2.257], [2.738, 4.555, 0.607], [7.297, 10.297, 9.14], [7.235, 2.445, 9.138], [5.017, 9.104, 0.305], [3.751, 10.642, 5.847], [3.94, 6.723, 4.299], [0.909, 0.114, 4.108], [4.636, 8.077, 6.985], [10.67, 8.085, 5.827], [8.882, 8.866, 4.392], [4.894, 3.52, 7.539], [5.52, 5.812, 0.429], [1.599, 1.536, 6.828], [0.521, 2.683, 4.459], [6.856, 2.462, 1.608]], "Sr": [[4.08, 0.956, 9.402], [1.608, 7.892, 9.9], [10.52, 1.156, 9.634], [7.982, 4.187, 6.213]]}}, "structure_relaxed_by_dft": {"cubic_cell_side_angstrom": 10.718, "positions_angstrom": {"N": [[8.973, 8.14, 5.977], [8.108, 0.987, 9.081], [10.652, 3.56, 1.292], [5.857, 9.961, 9.824], [4.886, 7.38, 0.588], [0.087, 7.898, 1.725], [3.751, 9.553, 7.273], [2.092, 5.641, 7.951], [7.43, 9.715, 4.043], [0.576, 1.374, 5.529], [5.506, 3.223, 2.325], [6.189, 5.823, 2.007], [5.387, 7.549, 3.828], [2.089, 10.256, 2.845], [1.633, 3.988, 10.093], [7.787, 6.405, 7.862], [4.128, 5.076, 3.876], [1.548, 1.086, 0.555], [10.526, 9.424, 4.56], [9.877, 5.634, 9.972], [6.703, 5.612, 9.952], [1.752, 5.96, 0.87], [1.105, 8.211, 7.192], [3.535, 7.118, 5.968], [0.581, 1.645, 3.118], [2.184, 10.006, 5.297], [4.572, 9.933, 4.534], [2.647, 3.33, 1.798], [2.735, 7.616, 3.344], [0.595, 6.461, 5.612], [6.119, 9.129, 1.742], [1.698, 3.921, 4.883], [5.995, 2.366, 7.98], [6.212, 8.383, 6.298], [10.0, 3.946, 4.206], [3.359, 9.609, 0.263]], "O": [[8.561, 7.79, 0.79], [8.194, 3.011, 2.265], [8.896, 10.087, 1.775], [3.258, 1.324, 6.54], [9.042, 5.438, 2.036], [10.38, 9.528, 10.225], [1.394, 0.177, 7.789], [1.282, 2.84, 7.729], [7.978, 9.102, 8.287], [5.036, 7.307, 8.385], [8.761, 7.524, 3.46], [6.805, 4.572, 4.406], [5.61, 4.979, 7.46], [4.27, 4.789, 0.147], [0.705, 5.853, 3.13], [6.83, 0.914, 2.008], [4.032, 1.025, 1.618], [3.632, 3.394, 8.567], [4.188, 3.583, 6.091], [8.257, 3.766, 8.794], [6.728, 2.662, 10.7], [3.643, 2.305, 3.983]], "Si": [[1.95, 6.659, 6.703], [9.731, 8.996, 0.84], [5.998, 8.934, 4.65], [9.293, 7.0, 2.03], [7.319, 10.155, 2.329], [6.167, 6.122, 8.431], [2.137, 4.098, 8.5], [1.169, 2.339, 1.619], [2.662, 0.043, 1.281], [5.739, 7.495, 2.134], [0.55, 5.149, 4.539], [7.76, 7.977, 7.128], [9.466, 3.948, 2.492], [8.365, 5.388, 9.344], [3.401, 3.756, 4.722], [2.988, 9.267, 3.838], [5.77, 4.692, 3.229], [0.324, 4.84, 0.126], [3.995, 2.452, 2.382], [2.018, 9.575, 7.0], [1.459, 6.984, 2.259], [2.739, 4.551, 0.612], [7.286, 10.287, 9.131], [7.229, 2.437, 9.126], [5.01, 9.093, 0.297], [3.763, 10.638, 5.847], [3.948, 6.717, 4.301], [0.909, 0.119, 4.114], [4.645, 8.061, 6.985], [10.672, 8.087, 5.831], [8.882, 8.868, 4.396], [4.895, 3.515, 7.528], [5.522, 5.802, 0.432], [1.615, 1.549, 6.824], [0.511, 2.686, 4.448], [6.834, 2.46, 1.595]], "Sr": [[4.078, 0.99, 9.45], [1.52, 7.845, 9.874], [10.517, 1.159, 9.602], [7.975, 4.153, 6.21]]}}, "run_times": ["melt and quench on the learned potential PET-MAD-S 1.6 (with VASP's single points, to correct its pressure), 6 runs (98 to 103 atoms): 4,886 to 5,483 s each on 4 vCPUs (AMD EPYC).", "r²SCAN+rVV10 relaxation in VASP, 6 runs (98 to 103 atoms): 187 to 1,903 s each on 16 vCPUs (AMD EPYC, Intel Xeon).", "r²SCAN response to a field in VASP, 4 runs (98 to 102 atoms): 1,285 to 1,693 s each on 16 vCPUs (AMD EPYC).", "r²SCAN+rVV10 force constants in VASP, 4 runs (98 to 102 atoms): 441 to 693 s each on 16 vCPUs (AMD EPYC, Intel Xeon).", "r²SCAN+rVV10 elastic constants in VASP, 6 runs (98 to 103 atoms): 539 to 1,366 s each on 16 vCPUs (AMD EPYC, Intel Xeon).", "HSE06 levels in VASP, 4 runs (98 to 102 atoms): 139 to 166 s each on 16 vCPUs (AMD EPYC).", "r²SCAN optical spectrum in VASP, 4 runs (98 to 102 atoms): 589 to 737 s each on 16 vCPUs (AMD EPYC, Intel Xeon).", "r²SCAN response to a field in VASP (again, by damped steps, as the Born charges had missed their sum rule) (98 atoms): 1,887 s on 16 vCPUs (AMD EPYC)."]}